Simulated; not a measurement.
{"formula": "Mg2NiCu3", "space_group": "R-3m", "property": "surface energy and work function", "of": {"face": "(0 1 -1 2)", "terminations": ["half a plane of Mg, with 2 Cu at 0.85 Å beneath it as cut", "half a plane of Mg, with NiCu at 0.88 Å beneath it as cut"]}, "method": {"name": "r²SCAN on a slab", "program": "dft", "known_error": "In our r²SCAN tests, work functions were 0.2 eV too low on average and up to 0.7 (37 faces of 16 crystals), and five elements' mean surface energies within 21% of measurement; compounds' are untested."}, "notes": ["The slab has no spin, so any moment that Ni would take up at the face is left out.", "The surface stress is rough: in our test on one face of a metal, it went from 0.8 to 1.9 N/m with the mesh and the thickness.", "The cut leaves half of one plane on each side, and a face that ends in a whole plane can have very different values.", "The cut breaks 31.5 Mg–Cu (2.86 to 2.87 Å), 10.5 Mg–Ni (2.84 Å), 8.4 Cu–Cu (2.43 Å), 8.4 Mg–Mg (2.96 to 3.08 Å) and 8.4 Ni–Cu (2.46 Å) bonds per nm², for the two new faces together.", "The slab's two sides differ, so its energy and stress are their means, and any pair of numbers is in the order of the terminations.", "The slab is bare and stoichiometric. A learned potential (PET-OMat) chose its cut and starting positions, from which r²SCAN relaxed it, with its middle held. A reconstruction may have been missed, and no other thickness was tried."], "structure": {"cell": {"a": 4.852, "c": 12.1}, "sites": [["Mg", "6c", 0, 0, 0.3728], ["Ni", "3a", 0, 0, 0], ["Cu", "9d", 0.5, 0, 0.5]], "relaxed_in": "r²SCAN", "starting_structure": "a calculated one from the Alexandria database", "slab": {"atoms": 60, "thickness_A": 17.3, "surface_cell": {"a": 6.9, "b": 6.9, "gamma": 89.3}}}, "values": {"mean_surface_energy_J_per_m2": 1.53, "work_function_eV": [3.93, 3.99], "mean_tensile_surface_stress_averaged_over_directions_N_per_m": 0.9, "outer_atoms_move_out_from_slab_middle_A": [{"Mg": -0.2}, {"Mg": -0.19}]}, "ground_state": {"method": "r²SCAN", "program": "dft", "energy_above_hull_meV_per_atom": 0, "magnetic_order": "none"}, "notes_on_the_results": {"notes": ["Another cut of this face gives 1.55 J/m², as the mean of its two sides.", "Another cut of this face gives 1.55 J/m²."]}, "run_times": {"this_property": ["The learned potential PET-OMat, first guess at the structure, which DFT may not use (6 atoms): 9 s on 4 vCPUs (AMD EPYC).", "The learned potential PET-OMat, screening and relaxations of candidate slabs, 4 runs (at most 112 atoms): from 41 s (1 face) to 3.5 min (12 faces) on 16 vCPUs, summing to 5.8 min.", "r²SCAN relaxation in a fixed cell, 8 runs (cell with vacuum): from 20 s (24 atoms, 64 k-points, 4 steps) to 4.6 min (48 atoms, 40 k-points, 4 steps) on 16 vCPUs, summing to 16 min.", "r²SCAN single point, 13 runs: from 20 s (24 atoms, 144 k-points, cell with vacuum) to 5.1 min (60 atoms, 64 k-points, cell with vacuum) on 16 vCPUs, summing to 21 min.", "r²SCAN single point, 3 runs (6 atoms): from 55 s (2,448 k-points) to 87 s (2,508 k-points) on 4 vCPUs (Intel Xeon), summing to 3.8 min.", "Together these used 12 vCPU-hours.", "These runs were for 8 cuts of its faces together."]}}